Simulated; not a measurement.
{"formula": "KNaEuTaO5", "space_group": "P4/nmm", "property": "phonon spectrum", "method": {"name": "harmonic phonons by finite displacements in r²SCAN", "program": "The DFT code for the forces and phonopy 4.13 for the interpolation, with our own scripts for the force constants and sums", "known_error": "In our tests of r²SCAN on magnetic insulators, mostly with a U, the highest optical frequency at Γ, without any longitudinal shift, was typically 1% from the measured one and at worst 35% (17 crystals), and the entropy, which lacks the spins' part, up to 22% too low (4)."}, "notes": ["The force constants are from frozen waves at 6 distinct wavevectors, on a superlattice that is at least 11 Å across.", "The LO–TO splitting is from Born charges and ε∞ found by perturbation theory with PBEsol+U, on the crystal as relaxed in PBEsol+U, with a U of 8.8 eV on Eu, so the longitudinal modes and the highest frequency are less sure than the rest.", "The optical frequencies at Γ are without the shift of the longitudinal modes.", "The sums over the modes are given whether or not the crystal survives to each temperature, and leave out anharmonicity, thermal expansion and the spins' part.", "An instability between the calculated wavevectors could be missed, as could a weak one to a uniform strain.", "The Debye temperature is that of a Debye spectrum with the same mean frequency, and can lie far from the usual one, which rests on the sound waves.", "The dispersion's lines are in the reciprocal axes of the conventional cell, and run from Γ up to the wave that doubles the primitive cell. A point with * is interpolated, which is least sure for the lowest branches, and can make a real mode imaginary. At ζ = 0 the longitudinal modes have their shift for that direction.", "The values leave out spin–orbit coupling.", "The remaining notes are on the crystal's structure and ground state.", "r²SCAN puts Eu's filled 4f levels too high, which narrows the gap of a compound of divalent Eu or closes it, and its volume can be 5% too small. It also binds trivalent Eu too weakly, by about 0.6 eV for each Eu atom beyond its usual error, in our test against measurement.", "Beside the open 4f shell of trivalent Ce, Eu or Yb, the gap in r²SCAN usually opens at the 4f levels, and was 4 to 8 times too narrow in our tests on five oxides.", "r²SCAN can choose the wrong magnetic order, or give one to a crystal that really has none."], "caution": "The crystal's structure or ground state is in some doubt; see the notes after the results.", "structure": {"origin_choice": 2, "cell": {"a": 5.683, "c": 8.214}, "sites": [["K", "2a", 0.75, 0.25, 0], ["Na", "2c", 0.25, 0.25, 0.242], ["Eu", "2b", 0.75, 0.25, 0.5], ["Ta", "2c", 0.25, 0.25, 0.7404], ["O", "2c", 0.25, 0.25, 0.9649], ["O", "8j", 0.0185, 0.0185, 0.6693]], "relaxed_in": "r²SCAN", "starting_structure": "a measured one from the Crystallography Open Database"}, "values": {"has_imaginary_modes": false, "highest_frequency_cm-1": 845, "optical_frequencies_at_gamma_cm-1": [70, 81, 83, 83, 105, 105, 122, 127, 127, 141, 141, 145, 147, 148, 148, 171, 171, 172, 177, 200, 200, 201, 232, 239, 255, 255, 273, 273, 276, 280, 280, 331, 331, 347, 347, 357, 357, 380, 434, 475, 535, 546, 561, 592, 592, 601, 601, 728, 742, 816, 817], "highest_longitudinal_frequency_at_gamma_cm-1": 841, "frequencies_at_zone_boundary_cm-1": {"M": [30, 30, 90, 90, 102, 102, 108, 108, 115, 115, 121, 121, 130, 130, 136, 136, 161, 161, 184, 184, 209, 209, 237, 237, 253, 253, 257, 257, 276, 276, 277, 277, 284, 284, 365, 365, 369, 369, 386, 386, 447, 447, 457, 457, 583, 583, 615, 615, 624, 624, 709, 709, 811, 811], "Z": [38, 38, 62, 62, 68, 76, 96, 96, 100, 119, 120, 120, 141, 141, 147, 147, 151, 151, 165, 165, 174, 181, 201, 212, 212, 237, 242, 260, 260, 261, 261, 275, 294, 294, 338, 338, 343, 343, 350, 350, 422, 439, 476, 534, 546, 562, 592, 592, 601, 601, 743, 762, 818, 845], "R": [57, 57, 68, 68, 81, 81, 94, 94, 115, 115, 124, 124, 139, 139, 147, 147, 164, 164, 179, 179, 206, 206, 209, 209, 243, 243, 249, 249, 250, 250, 268, 268, 319, 319, 337, 337, 343, 343, 387, 387, 425, 425, 500, 500, 559, 559, 584, 584, 646, 646, 726, 726, 817, 817], "A": [60, 60, 61, 61, 105, 105, 109, 109, 115, 115, 117, 117, 134, 134, 135, 135, 166, 166, 169, 169, 225, 225, 226, 226, 256, 256, 256, 256, 257, 257, 289, 289, 308, 308, 363, 363, 366, 366, 386, 386, 447, 447, 455, 455, 584, 584, 614, 614, 621, 621, 709, 709, 812, 812], "X": [61, 61, 64, 64, 70, 70, 115, 115, 120, 120, 127, 127, 136, 136, 138, 138, 164, 164, 186, 186, 202, 202, 220, 220, 237, 237, 242, 242, 257, 257, 267, 267, 317, 317, 319, 319, 341, 341, 396, 396, 424, 424, 500, 500, 559, 559, 584, 584, 660, 660, 721, 721, 814, 814]}, "dispersion_cm-1": {"(ζ, 0, 0)": {"ζ = 0": [0, 0, 0, 70, 81, 83, 83, 105, 105, 122, 127, 127, 141, 141, 145, 147, 148, 166, 171, 172, 177, 182, 200, 200, 201, 232, 239, 255, 256, 273, 273, 276, 280, 288, 331, 347, 347, 357, 357, 380, 434, 447, 475, 535, 546, 561, 592, 601, 601, 675, 728, 742, 816, 817], "ζ = 1/4*": [34, 35, 65, 68, 77, 81, 105, 107, 109, 112, 128, 128, 133, 134, 144, 144, 166, 171, 175, 181, 181, 199, 206, 207, 221, 234, 240, 242, 252, 270, 271, 274, 298, 298, 333, 338, 339, 352, 368, 396, 421, 444, 481, 523, 550, 562, 587, 594, 622, 676, 724, 733, 815, 815], "ζ = 1/2": [61, 61, 64, 64, 70, 70, 115, 115, 120, 120, 127, 127, 136, 136, 138, 138, 164, 164, 186, 186, 202, 202, 220, 220, 237, 237, 242, 242, 257, 257, 267, 267, 317, 317, 319, 319, 341, 341, 396, 396, 424, 424, 500, 500, 559, 559, 584, 584, 660, 660, 721, 721, 814, 814]}, "(ζ, ζ, 0)": {"ζ = 0": [0, 0, 0, 70, 81, 83, 83, 105, 105, 122, 127, 127, 141, 141, 145, 147, 148, 166, 171, 172, 177, 182, 200, 200, 201, 232, 239, 255, 256, 273, 273, 276, 280, 288, 331, 347, 347, 357, 357, 380, 434, 447, 475, 535, 546, 561, 592, 601, 601, 675, 728, 742, 816, 817], "ζ = 1/4*": [41, 54, 60, 71, 94, 97, 98, 104, 108, 113, 121, 127, 130, 134, 143, 146, 161, 169, 179, 195, 202, 203, 219, 220, 230, 232, 236, 241, 259, 266, 275, 281, 282, 312, 326, 345, 357, 370, 380, 384, 414, 453, 463, 510, 557, 572, 589, 608, 618, 665, 720, 725, 813, 814], "ζ = 1/2": [30, 30, 90, 90, 102, 102, 108, 108, 115, 115, 121, 121, 130, 130, 136, 136, 161, 161, 184, 184, 209, 209, 237, 237, 253, 253, 257, 257, 276, 276, 277, 277, 284, 284, 365, 365, 369, 369, 386, 386, 447, 447, 457, 457, 583, 583, 615, 615, 624, 624, 709, 709, 811, 811]}, "(0, 0, ζ)": {"ζ = 0": [0, 0, 0, 70, 83, 83, 105, 105, 114, 122, 127, 127, 141, 141, 145, 147, 148, 148, 171, 171, 172, 188, 200, 200, 201, 232, 249, 255, 255, 273, 273, 276, 280, 280, 331, 331, 347, 347, 357, 357, 432, 434, 475, 535, 546, 561, 592, 592, 601, 601, 742, 766, 816, 841], "ζ = 1/4*": [23, 23, 43, 73, 74, 74, 104, 104, 109, 121, 122, 122, 140, 140, 147, 147, 150, 150, 167, 167, 173, 184, 201, 207, 207, 235, 246, 257, 257, 267, 267, 275, 288, 288, 333, 333, 347, 347, 353, 353, 426, 438, 476, 534, 546, 561, 592, 592, 601, 601, 742, 764, 817, 843], "ζ = 1/2": [38, 38, 62, 62, 68, 76, 96, 96, 100, 119, 120, 120, 141, 141, 147, 147, 151, 151, 165, 165, 174, 181, 201, 212, 212, 237, 242, 260, 260, 261, 261, 275, 294, 294, 338, 338, 343, 343, 350, 350, 422, 439, 476, 534, 546, 562, 592, 592, 601, 601, 743, 762, 818, 845]}}, "density_of_states": {"bin_width_cm-1": 50, "percent_of_modes": [2, 10, 18, 9, 12, 9, 7, 7, 4, 3, 2, 6, 4, 1, 4, 0, 4]}, "mean_frequency_cm-1": 305, "mean_frequency_by_element_cm-1": {"K": 109, "Na": 240, "Eu": 133, "Ta": 189, "O": 415}, "debye_temperature_of_the_mean_frequency_K": 585, "widest_gap_cm-1": 45, "branch_groups": [{"branches": 44, "range_cm-1": [0, 535], "kinetic_energy_percent": {"O": 47, "Eu": 14, "K": 14, "Na": 14, "Ta": 13}}, {"branches": 6, "range_cm-1": [546, 676], "kinetic_energy_percent": {"O": 95}}, {"branches": 2, "range_cm-1": [709, 766], "kinetic_energy_percent": {"O": 92}}, {"branches": 2, "range_cm-1": [811, 845], "kinetic_energy_percent": {"O": 97}}], "zero_point_energy_meV_per_atom": 56.7, "vibrational_free_energy_meV_per_atom": {"50 K": 56, "100 K": 54, "200 K": 41, "298 K": 20, "600 K": -82, "1000 K": -274}, "vibrational_entropy_J_per_K_mol_atoms": {"50 K": 2.3, "100 K": 7.3, "200 K": 16.8, "298 K": 24.3, "600 K": 39.7, "1000 K": 52.0}, "isochoric_heat_capacity_J_per_K_mol_atoms": {"50 K": 4.5, "100 K": 10.4, "200 K": 17.0, "298 K": 20.2, "600 K": 23.5, "1000 K": 24.4}, "isochoric_specific_heat_at_298_K_J_per_g_K": 0.383, "mean_on_site_force_constant_N_per_m": {"K": 32, "Na": 82, "Eu": 192, "Ta": 678, "O": 201}, "rms_displacement_along_one_axis_at_298_K_Å": {"K": 0.158, "Na": 0.092, "Eu": 0.074, "Ta": 0.069, "O": 0.1}, "rms_displacement_along_one_axis_at_0_K_Å": {"K": 0.068, "Na": 0.058, "Eu": 0.032, "Ta": 0.029, "O": 0.06}, "rms_displacement_by_axis_at_298_K_Å": {"K": {"c": 0.212, "perpendicular to c": 0.123}, "Na": {"c": 0.094, "perpendicular to c": 0.092}, "Eu": {"c": 0.084, "perpendicular to c": 0.068}, "Ta": {"c": 0.067, "perpendicular to c": 0.07}, "O": {"c": 0.113, "perpendicular to c": 0.093}}}, "ground_state": {"method": "r²SCAN", "program": "dft", "energy_above_hull_meV_per_atom": 0, "magnetic_order": "antiferromagnetic"}, "notes_on_the_results": {"notes": ["The zone's boundary is listed only where a wave doubles the cell. The softest mode there has 58% of its kinetic energy on K, 18% on O, 12% on Ta and 10% on Eu, and moves the atoms mostly along c. K moves furthest.", "The forces are those of its calculated antiferromagnetic order at 0 K.", "The remaining notes are on the crystal's structure and ground state.", "Its Eu has a moment of about 6 μB, which marks it as trivalent, or nearly so. The real trivalent ion has no moment in its ground state, since its orbital moment, which is left out here, cancels its spin. r²SCAN also puts its one empty majority-spin 4f level at or just above the Fermi level, which closes any real gap or makes it far too narrow."]}, "run_times": {"this_property": ["r²SCAN single point, 47 runs (spin-polarised): from 33 s (18 atoms, 256 k-points) to 3.9 min (36 atoms, 128 k-points) on 16 vCPUs (AMD EPYC), summing to 1.8 h.", "PBEsol+U single point, 5 runs (18 atoms, spin-polarised): from 13 s (36 k-points, light settings) to 39 s (150 k-points) on 4 vCPUs (AMD EPYC), summing to 96 s.", "PBEsol+U search for the lowest filling of the orbitals, 2 runs (18 atoms, spin-polarised, light settings): 13 s (18 k-points) and 36 s (8 k-points) on 4 vCPUs (AMD EPYC).", "PBEsol+U relaxation (18 atoms, 36 k-points, spin-polarised, 6 steps): 35 s on 4 vCPUs (AMD EPYC).", "PBEsol+U single point with band energies, 2 runs (18 atoms, 150 k-points, spin-polarised): 20 s (bands at 23 k-points) and 22 s (bands at 43 k-points) on 16 vCPUs (AMD EPYC).", "PBEsol+U DFPT permittivity and Born charges with their ground state (18 atoms, 64 k-points, 64-point k-mesh for the field's response in a reduced basis, spin-polarised): 3.0 min on 16 vCPUs (AMD EPYC).", "phonopy, phonon spectrum and thermal properties from given force constants (18 atoms): 3 s on 4 vCPUs (AMD EPYC).", "phonopy, phonon density of states from given force constants (18 atoms): 2 s on 4 vCPUs (AMD EPYC).", "phonopy, phonon dispersion from given force constants (18 atoms): 2 s on 4 vCPUs (AMD EPYC).", "Together these used 30 vCPU-hours."]}}